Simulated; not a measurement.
{"series": "A free film of monoclinic (P2₁/c) ZrO2 with (-111) faces, at its crystal's own lattice, with 4 × (O replaced by 2 F) on each face of the cell", "what_changes": "the thickness", "about": "These values are gathered from the members' own records, and the series may have further members that aren't given here. A pair of members is compared in the methods that have both. The methods disagree on it if two put it in opposite orders, each by more than any stated margin, and it's otherwise too close to tell if one is within that margin. Signs are counted likewise. A percentage is null where the mean size is within the margin. Agreement between methods doesn't show that they're right.", "quantities": [{"quantity": "the mean surface energy of its two faces, against free HF and H2O at 0 K, in J/m²", "methods_and_checks": ["Single points, in VASP unless another code is named, on r²SCAN+rVV10 structures that the learned potential PET-MAD searched, at 0 K with static nuclei. One-shot HSE06 is HSE06's energy and levels on r²SCAN+rVV10's orbitals, without self-consistency. It hasn't been checked against measurements. A search with twice the effort, from another seed, found a lower form, by over 0.02 J/m², in 3 of 34 films with an ending or moved ions that keep their phase. The largest gain was 0.09 J/m², or 8% of their mean surface energy. The records give the forms so found, but a film with no such start may have missed as much."], "members": [{"member": "2 layers", "note": "It lies on another cut of the crystal than the one that breaks the fewest bonds, on which it ended higher or left its phase. Its cut leaves part of a rumpled layer on each face, so each of its layers here joins parts of two. Like films may lie on either cut, and a difference between them can be mainly due to that. The bare film that its change counts from lies on another cut of the crystal, so that change includes rearranging the film from one cut to the other. Its cut leaves two unlike faces.", "r²SCAN+rVV10": -1.157, "r²SCAN": -1.293, "PBEsol": -1.071, "LDA": -1.189, "one-shot HSE06": -1.138, "HSE06": -1.146}, {"member": "3 layers", "r²SCAN+rVV10": -1.205, "r²SCAN": -1.304, "PBEsol": -1.049, "LDA": -1.289, "one-shot HSE06": -1.063, "HSE06": -1.072}, {"member": "5 layers", "r²SCAN+rVV10": -1.172, "r²SCAN": -1.277, "PBEsol": -1.023, "LDA": -1.262, "one-shot HSE06": -1.037}, {"member": "8 layers", "r²SCAN+rVV10": -1.172, "r²SCAN": -1.278, "PBEsol": -1.025, "LDA": -1.266, "one-shot HSE06": -1.039}], "agreement": {"margin": 0.02, "all methods": {"on_each_member's_sign": {"agree": 4, "disagree": 0}, "on_each_pair's_order": {"agree": 2, "disagree": 3, "too_close_to_tell": 1}}, "r²SCAN against r²SCAN+rVV10": {"on_each_member's_sign": {"agree": 4, "disagree": 0}, "on_each_pair's_order": {"agree": 2, "disagree": 0, "too_close_to_tell": 4}, "mean_difference": -0.111, "mean_absolute_difference_as_percent_of_the_mean_size": 9.5, "mean_absolute_difference_in_changes_between_members_as_percent_of_their_mean_size": 77.8}, "PBEsol against r²SCAN+rVV10": {"on_each_member's_sign": {"agree": 4, "disagree": 0}, "on_each_pair's_order": {"agree": 2, "disagree": 1, "too_close_to_tell": 3}, "mean_difference": 0.135, "mean_absolute_difference_as_percent_of_the_mean_size": 11.4, "mean_absolute_difference_in_changes_between_members_as_percent_of_their_mean_size": 147.2}, "LDA against r²SCAN+rVV10": {"on_each_member's_sign": {"agree": 4, "disagree": 0}, "on_each_pair's_order": {"agree": 3, "disagree": 0, "too_close_to_tell": 3}, "mean_difference": -0.075, "mean_absolute_difference_as_percent_of_the_mean_size": 6.4, "mean_absolute_difference_in_changes_between_members_as_percent_of_their_mean_size": 133.3}, "one-shot HSE06 against r²SCAN+rVV10": {"on_each_member's_sign": {"agree": 4, "disagree": 0}, "on_each_pair's_order": {"agree": 2, "disagree": 1, "too_close_to_tell": 3}, "mean_difference": 0.107, "mean_absolute_difference_as_percent_of_the_mean_size": 9.1, "mean_absolute_difference_in_changes_between_members_as_percent_of_their_mean_size": 257.6}, "HSE06 against r²SCAN+rVV10": {"on_each_member's_sign": {"agree": 2, "disagree": 0}, "on_each_pair's_order": {"agree": 0, "disagree": 1}, "mean_difference": 0.072, "mean_absolute_difference_as_percent_of_the_mean_size": 6.1, "mean_absolute_difference_in_changes_between_members_as_percent_of_their_mean_size": 254.2}}}, {"quantity": "the film's energy over the compound's usual crystal, against free HF and H2O at 0 K, in meV per cation", "methods_and_checks": ["Single points, in VASP unless another code is named, on r²SCAN+rVV10 structures that the learned potential PET-MAD searched, at 0 K with static nuclei. One-shot HSE06 is HSE06's energy and levels on r²SCAN+rVV10's orbitals, without self-consistency. It hasn't been checked against measurements. A search with twice the effort, from another seed, found a lower form, by over 0.02 J/m², in 3 of 34 films with an ending or moved ions that keep their phase. The largest gain was 0.09 J/m², or 8% of their mean surface energy. The records give the forms so found, but a film with no such start may have missed as much."], "members": [{"member": "2 layers", "note": "It lies on another cut of the crystal than the one that breaks the fewest bonds, on which it ended higher or left its phase. Its cut leaves part of a rumpled layer on each face, so each of its layers here joins parts of two. Like films may lie on either cut, and a difference between them can be mainly due to that. The bare film that its change counts from lies on another cut of the crystal, so that change includes rearranging the film from one cut to the other. Its cut leaves two unlike faces.", "r²SCAN+rVV10": -801.0, "r²SCAN": -895.3, "PBEsol": -741.6, "LDA": -823.5, "one-shot HSE06": -788.4, "HSE06": -793.5}, {"member": "3 layers", "r²SCAN+rVV10": -556.3, "r²SCAN": -602.0, "PBEsol": -484.4, "LDA": -595.2, "one-shot HSE06": -490.9, "HSE06": -494.9}, {"member": "5 layers", "r²SCAN+rVV10": -324.7, "r²SCAN": -353.7, "PBEsol": -283.3, "LDA": -349.4, "one-shot HSE06": -287.3}, {"member": "8 layers", "r²SCAN+rVV10": -202.9, "r²SCAN": -221.2, "PBEsol": -177.5, "LDA": -219.2, "one-shot HSE06": -179.9}], "agreement": {"margin": 3.0, "all methods": {"on_each_member's_sign": {"agree": 4, "disagree": 0}, "on_each_pair's_order": {"agree": 6, "disagree": 0}}, "r²SCAN against r²SCAN+rVV10": {"on_each_member's_sign": {"agree": 4, "disagree": 0}, "on_each_pair's_order": {"agree": 6, "disagree": 0}, "mean_difference": -46.8, "mean_absolute_difference_as_percent_of_the_mean_size": 9.9, "mean_absolute_difference_in_changes_between_members_as_percent_of_their_mean_size": 12.1}, "PBEsol against r²SCAN+rVV10": {"on_each_member's_sign": {"agree": 4, "disagree": 0}, "on_each_pair's_order": {"agree": 6, "disagree": 0}, "mean_difference": 49.5, "mean_absolute_difference_as_percent_of_the_mean_size": 10.5, "mean_absolute_difference_in_changes_between_members_as_percent_of_their_mean_size": 7.8}, "LDA against r²SCAN+rVV10": {"on_each_member's_sign": {"agree": 4, "disagree": 0}, "on_each_pair's_order": {"agree": 6, "disagree": 0}, "mean_difference": -25.6, "mean_absolute_difference_as_percent_of_the_mean_size": 5.4, "mean_absolute_difference_in_changes_between_members_as_percent_of_their_mean_size": 3.5}, "one-shot HSE06 against r²SCAN+rVV10": {"on_each_member's_sign": {"agree": 4, "disagree": 0}, "on_each_pair's_order": {"agree": 6, "disagree": 0}, "mean_difference": 34.6, "mean_absolute_difference_as_percent_of_the_mean_size": 7.3, "mean_absolute_difference_in_changes_between_members_as_percent_of_their_mean_size": 8.5}, "HSE06 against r²SCAN+rVV10": {"on_each_member's_sign": {"agree": 2, "disagree": 0}, "on_each_pair's_order": {"agree": 1, "disagree": 0}, "mean_difference": 34.4, "mean_absolute_difference_as_percent_of_the_mean_size": 5.1, "mean_absolute_difference_in_changes_between_members_as_percent_of_their_mean_size": 22.0}}}, {"quantity": "the film's gap, in eV", "methods_and_checks": ["Single points, in VASP unless another code is named, on r²SCAN+rVV10 structures that the learned potential PET-MAD searched, at 0 K with static nuclei. One-shot HSE06 is HSE06's energy and levels on r²SCAN+rVV10's orbitals, without self-consistency. The crystals' ionisation energies in HSE06, one-shot or self-consistent, against 9 from photoemission on oxides and GaN: 7% off on average (our mark is 10%), and 3 are too large in size; the changes between them are 71% off (mark 50%), and 24 of 27 go the right way. This missed our marks. A search with twice the effort, from another seed, found a lower form, by over 0.02 J/m², in 3 of 34 films with an ending or moved ions that keep their phase. The largest gain was 0.09 J/m², or 8% of their mean surface energy. The records give the forms so found, but a film with no such start may have missed as much. One-shot gaps are wider than self-consistent ones by 10% in TiO2, 32% in CeO2, and within 5% of them in our other compounds that had both."], "members": [{"member": "2 layers", "note": "It lies on another cut of the crystal than the one that breaks the fewest bonds, on which it ended higher or left its phase. Its cut leaves part of a rumpled layer on each face, so each of its layers here joins parts of two. Like films may lie on either cut, and a difference between them can be mainly due to that. The bare film that its change counts from lies on another cut of the crystal, so that change includes rearranging the film from one cut to the other. Its cut leaves two unlike faces.", "r²SCAN+rVV10": 5.09, "one-shot HSE06": 6.35, "HSE06": 6.26}, {"member": "3 layers", "r²SCAN+rVV10": 4.84, "one-shot HSE06": 6.08, "HSE06": 5.99}, {"member": "5 layers", "r²SCAN+rVV10": 4.28, "one-shot HSE06": 5.46}, {"member": "8 layers", "r²SCAN+rVV10": 4.18, "one-shot HSE06": 5.35}], "agreement": {"margin": 0.05, "all methods": {"on_each_member's_sign": {"agree": 4, "disagree": 0}, "on_each_pair's_order": {"agree": 6, "disagree": 0}}, "one-shot HSE06 against r²SCAN+rVV10": {"on_each_member's_sign": {"agree": 4, "disagree": 0}, "on_each_pair's_order": {"agree": 6, "disagree": 0}, "mean_difference": 1.21, "mean_absolute_difference_as_percent_of_the_mean_size": 26.4, "mean_absolute_difference_in_changes_between_members_as_percent_of_their_mean_size": 10.0}, "HSE06 against r²SCAN+rVV10": {"on_each_member's_sign": {"agree": 2, "disagree": 0}, "on_each_pair's_order": {"agree": 1, "disagree": 0}, "mean_difference": 1.16, "mean_absolute_difference_as_percent_of_the_mean_size": 23.4, "mean_absolute_difference_in_changes_between_members_as_percent_of_their_mean_size": 8.0}}}, {"quantity": "the crystal's ionisation energy through the film's faces, as their mean, in eV", "methods_and_checks": ["Single points, in VASP unless another code is named, on r²SCAN+rVV10 structures that the learned potential PET-MAD searched, at 0 K with static nuclei. One-shot HSE06 is HSE06's energy and levels on r²SCAN+rVV10's orbitals, without self-consistency. The crystals' ionisation energies in HSE06, one-shot or self-consistent, against 9 from photoemission on oxides and GaN: 7% off on average (our mark is 10%), and 3 are too large in size; the changes between them are 71% off (mark 50%), and 24 of 27 go the right way. This missed our marks. A search with twice the effort, from another seed, found a lower form, by over 0.02 J/m², in 3 of 34 films with an ending or moved ions that keep their phase. The largest gain was 0.09 J/m², or 8% of their mean surface energy. The records give the forms so found, but a film with no such start may have missed as much. One-shot gaps are wider than self-consistent ones by 10% in TiO2, 32% in CeO2, and within 5% of them in our other compounds that had both."], "members": [{"member": "2 layers", "note": "It lies on another cut of the crystal than the one that breaks the fewest bonds, on which it ended higher or left its phase. Its cut leaves part of a rumpled layer on each face, so each of its layers here joins parts of two. Like films may lie on either cut, and a difference between them can be mainly due to that. The bare film that its change counts from lies on another cut of the crystal, so that change includes rearranging the film from one cut to the other. Its cut leaves two unlike faces.", "r²SCAN+rVV10": 9.91, "one-shot HSE06": 10.64, "HSE06": 10.8}, {"member": "3 layers", "r²SCAN+rVV10": 9.51, "one-shot HSE06": 10.23, "HSE06": 10.37}, {"member": "5 layers", "r²SCAN+rVV10": 9.52, "one-shot HSE06": 10.25}, {"member": "8 layers", "r²SCAN+rVV10": 9.53, "one-shot HSE06": 10.26}], "agreement": {"margin": 0.05, "all methods": {"on_each_member's_sign": {"agree": 4, "disagree": 0}, "on_each_pair's_order": {"agree": 3, "disagree": 0, "too_close_to_tell": 3}}, "one-shot HSE06 against r²SCAN+rVV10": {"on_each_member's_sign": {"agree": 4, "disagree": 0}, "on_each_pair's_order": {"agree": 3, "disagree": 0, "too_close_to_tell": 3}, "mean_difference": 0.728, "mean_absolute_difference_as_percent_of_the_mean_size": 7.6, "mean_absolute_difference_in_changes_between_members_as_percent_of_their_mean_size": 2.5}, "HSE06 against r²SCAN+rVV10": {"on_each_member's_sign": {"agree": 2, "disagree": 0}, "on_each_pair's_order": {"agree": 1, "disagree": 0}, "mean_difference": 0.875, "mean_absolute_difference_as_percent_of_the_mean_size": 9.0, "mean_absolute_difference_in_changes_between_members_as_percent_of_their_mean_size": 7.5}}}, {"quantity": "the energy of the change from the bare film, against free HF and H2O at 0 K, in eV for each (O replaced by 2 F)", "methods_and_checks": ["Single points, in VASP unless another code is named, on r²SCAN+rVV10 structures that the learned potential PET-MAD searched, at 0 K with static nuclei. One-shot HSE06 is HSE06's energy and levels on r²SCAN+rVV10's orbitals, without self-consistency. It hasn't been checked against measurements. A search with twice the effort, from another seed, found a lower form, by over 0.02 J/m², in 3 of 34 films with an ending or moved ions that keep their phase. The largest gain was 0.09 J/m², or 8% of their mean surface energy. The records give the forms so found, but a film with no such start may have missed as much."], "members": [{"member": "2 layers", "note": "It lies on another cut of the crystal than the one that breaks the fewest bonds, on which it ended higher or left its phase. Its cut leaves part of a rumpled layer on each face, so each of its layers here joins parts of two. Like films may lie on either cut, and a difference between them can be mainly due to that. The bare film that its change counts from lies on another cut of the crystal, so that change includes rearranging the film from one cut to the other. Its cut leaves two unlike faces.", "r²SCAN+rVV10": -1.716, "r²SCAN": -1.665, "PBEsol": -1.473, "LDA": -1.701, "one-shot HSE06": -1.492, "HSE06": -1.497}, {"member": "3 layers", "r²SCAN+rVV10": -1.776, "r²SCAN": -1.694, "PBEsol": -1.477, "LDA": -1.79, "one-shot HSE06": -1.461, "HSE06": -1.466}, {"member": "5 layers", "r²SCAN+rVV10": -1.755, "r²SCAN": -1.674, "PBEsol": -1.458, "LDA": -1.769, "one-shot HSE06": -1.441}, {"member": "8 layers", "r²SCAN+rVV10": -1.755, "r²SCAN": -1.673, "PBEsol": -1.458, "LDA": -1.772, "one-shot HSE06": -1.441}], "agreement": {"margin": 0.03, "all methods": {"on_each_member's_sign": {"agree": 4, "disagree": 0}, "on_each_pair's_order": {"agree": 0, "disagree": 3, "too_close_to_tell": 3}}, "r²SCAN against r²SCAN+rVV10": {"on_each_member's_sign": {"agree": 4, "disagree": 0}, "on_each_pair's_order": {"agree": 0, "disagree": 0, "too_close_to_tell": 6}, "mean_difference": 0.074, "mean_absolute_difference_as_percent_of_the_mean_size": 4.2, "mean_absolute_difference_in_changes_between_members_as_percent_of_their_mean_size": 52.2}, "PBEsol against r²SCAN+rVV10": {"on_each_member's_sign": {"agree": 4, "disagree": 0}, "on_each_pair's_order": {"agree": 0, "disagree": 0, "too_close_to_tell": 6}, "mean_difference": 0.284, "mean_absolute_difference_as_percent_of_the_mean_size": 16.2, "mean_absolute_difference_in_changes_between_members_as_percent_of_their_mean_size": 93.3}, "LDA against r²SCAN+rVV10": {"on_each_member's_sign": {"agree": 4, "disagree": 0}, "on_each_pair's_order": {"agree": 3, "disagree": 0, "too_close_to_tell": 3}, "mean_difference": -0.0075, "mean_absolute_difference_as_percent_of_the_mean_size": 0.9, "mean_absolute_difference_in_changes_between_members_as_percent_of_their_mean_size": 53.3}, "one-shot HSE06 against r²SCAN+rVV10": {"on_each_member's_sign": {"agree": 4, "disagree": 0}, "on_each_pair's_order": {"agree": 0, "disagree": 3, "too_close_to_tell": 3}, "mean_difference": 0.292, "mean_absolute_difference_as_percent_of_the_mean_size": 16.7, "mean_absolute_difference_in_changes_between_members_as_percent_of_their_mean_size": 151.7}, "HSE06 against r²SCAN+rVV10": {"on_each_member's_sign": {"agree": 2, "disagree": 0}, "on_each_pair's_order": {"agree": 0, "disagree": 1}, "mean_difference": 0.264, "mean_absolute_difference_as_percent_of_the_mean_size": 15.1, "mean_absolute_difference_in_changes_between_members_as_percent_of_their_mean_size": 151.7}}}, {"quantity": "the mean surface stress, in N/m", "methods_and_checks": ["Single points, in VASP unless another code is named, on r²SCAN+rVV10 structures that the learned potential PET-MAD searched, at 0 K with static nuclei. One-shot HSE06 is HSE06's energy and levels on r²SCAN+rVV10's orbitals, without self-consistency. It hasn't been checked against measurements. A search with twice the effort, from another seed, found a lower form, by over 0.02 J/m², in 3 of 34 films with an ending or moved ions that keep their phase. The largest gain was 0.09 J/m², or 8% of their mean surface energy. The records give the forms so found, but a film with no such start may have missed as much."], "members": [{"member": "2 layers", "note": "It lies on another cut of the crystal than the one that breaks the fewest bonds, on which it ended higher or left its phase. Its cut leaves part of a rumpled layer on each face, so each of its layers here joins parts of two. Like films may lie on either cut, and a difference between them can be mainly due to that. The bare film that its change counts from lies on another cut of the crystal, so that change includes rearranging the film from one cut to the other. Its cut leaves two unlike faces.", "r²SCAN+rVV10": 0.15}, {"member": "3 layers", "r²SCAN+rVV10": -0.77}, {"member": "5 layers", "r²SCAN+rVV10": -0.86}, {"member": "8 layers", "r²SCAN+rVV10": -0.95}]}]}